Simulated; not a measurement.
{"formula": "Y3Ga5O12", "space_group": "Ia-3d", "property": "the elastic constants, and the bulk, shear and Young's moduli", "method": {"name": "small strains, starting from the crystal as relaxed in r²SCAN", "program": "VASP 6.6.1", "run_in": "r²SCAN", "as_run": ["VASP strained the relaxed crystal, in r²SCAN."], "in_general": "The cell is strained slightly along each independent direction, its atoms are relaxed, and the elastic constants are read from the stresses, in the ground state's own method and magnetic order. The moduli are Hill's means for a dense polycrystal at 0 K. They say how a perfect crystal gives at first, and nothing of when it yields or breaks. Our DFT code, VASP or ABINIT gives the forces and stresses, and our own scripts fit the constants to them. Outside our DFT code they also relax the atoms, and they correct VASP's stress for its cutoff."}, "notes": ["VASP strained the relaxed crystal, in r²SCAN."], "structure": {"cell": {"a": 12.297}, "sites": [["Y", "24c", 0.125, 0, 0.25], ["Ga", "16a", 0, 0, 0], ["Ga", "24d", 0.375, 0, 0.25], ["O", "96h", 0.0275, 0.0554, 0.65]], "relaxed_in": "r²SCAN", "starting_structure": "a measured one from the Crystallography Open Database"}, "values": {"bulk_modulus_in_GPa": 174, "shear_modulus_in_GPa": 89, "Young's_modulus_in_GPa": 228}, "notes_on_the_results": {"notes": ["Elastic constants in GPa (atoms relaxed under strains of about 1%): C₁₁ = 285, C₁₂ = 119, C₄₄ = 93.0.", "A polycrystal, by Hill's mean: bulk modulus 174 GPa, shear modulus 89.0 GPa, Young's modulus 228 GPa, Poisson's ratio 0.28."]}, "run_times": {"this_calculation": ["The learned potential PET-OMat, finite-difference Hessian to precondition DFT's relaxation, 2 runs (80 atoms): 29 s each on 4 vCPUs (AMD EPYC).", "VASP, r²SCAN relaxation in a fixed cell for the elastic constants, 2 runs (80 atoms, 3×3×3 k-mesh, 3 steps): 69 to 73 min each on 32 vCPUs (AMD EPYC).", "Together these used 76 vCPU-hours."]}}